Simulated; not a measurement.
{"formula": "MnCoNiZn", "space_group": "F-43m", "property": "Bader charges", "method": {"name": "r²SCAN, with Bader's analysis of the density", "program": "our DFT code", "known_error": "In our tests on over 100 crystals, our DFT code's and VASP's mean charges of an element differed by 0.01 e in the median, and by about 0.3 e at most, in perchlorates, where our DFT code's match a calculation with all the electrons."}, "notes": ["A Bader charge is not an oxidation state: in a salt it's usually smaller, and in an alloy it also counts how the atoms share the space.", "Our own script averages the atoms' charges, and gives any maximum of the density on a bond between two like atoms of a non-metal or metalloid to those atoms.", "Electrons between the atoms, as in an electride, count as an atom's unless the density has a maximum there.", "The remaining notes are on the crystal's structure and ground state.", "r²SCAN puts the magnetic metals Cr, Fe and Co too low in energy beside many of their compounds, so one that has been made can seem unstable, most of all where that element is among its competing phases.", "r²SCAN can give a metal moments that are too large, or that the real one lacks, and can choose the wrong order."], "structure": {"cell": {"a": 5.722}, "sites": [["Mn", "4a", 0, 0, 0], ["Co", "4c", 0.25, 0.25, 0.25], ["Ni", "4d", 0.75, 0.75, 0.75], ["Zn", "4b", 0.5, 0.5, 0.5]], "relaxed_in": "r²SCAN", "starting_structure": "a calculated one from the Open Quantum Materials Database"}, "values": {"mean_charges_e": {"Mn": 0.55, "Co": -0.24, "Ni": -0.45, "Zn": 0.13}, "mean_basin_volumes_Å3": {"Mn": 10.7, "Co": 12.2, "Ni": 12.6, "Zn": 11.3}}, "ground_state": {"method": "r²SCAN", "program": "our DFT code", "energy_above_hull_meV_per_atom": 70, "magnetic_order": "ferromagnetic"}, "run_times": {"this_property": ["Our DFT code, r²SCAN single point with Bader charges (4 atoms, 17×17×17 k-mesh, spin-polarised): 62 s on 4 vCPUs (AMD EPYC)."]}}